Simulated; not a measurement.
{"formula": "MgCdTe2", "space_group": "Amm2", "property": "surface energy and band edges", "of": {"face": "(0 0 1)", "terminations": ["half a plane of Mg, with 2 Te at 1.58 Å beneath it as cut", "half a plane of Mg, with Te at 1.43 Å beneath it as cut"]}, "method": {"name": "r²SCAN+rVV10 on a slab, with HSE06 for the band edges that are marked so", "program": "dft", "known_error": "In our tests on ten faces, ionisation energies were on average 0.4 eV off in HSE06 and 0.8 in r²SCAN, and up to 1.1 and 1.7 too low (MgO), and seven faces' affinities 0.3 and 0.4 eV off on average, and up to 0.9 and 1.2; the surface energy is untested."}, "notes": ["The cut leaves half of one plane on each side, and a face that ends in a whole plane can have very different values.", "The cut breaks 4.7 Mg–Te (2.77 to 2.79 Å) bonds per nm², for the two new faces together.", "The slab's two sides differ, so its energy and stress are their means, and any pair of numbers is in the order of the terminations.", "The slab is bare and stoichiometric. A learned potential (PET-OMat) chose its cut and starting positions, from which r²SCAN+rVV10 relaxed it, with its middle held. A reconstruction may have been missed.", "The remaining notes are on the crystal's structure and ground state.", "The gap in r²SCAN+rVV10 is typically 20 to 30% too narrow, by our tests.", "With spin–orbit coupling a gap in r²SCAN+rVV10 is usually too narrow, so it needn't be nearer the real one than the gap without."], "caution": "Some of these results are doubtful; see the notes after them.", "structure": {"cell": {"a": 4.646, "b": 9.172, "c": 12.755}, "sites": [["Mg", "2a", 0, 0, 0], ["Mg", "2a", 0, 0, 0.2619], ["Cd", "4e", 0.5, 0.246, 0.5106], ["Te", "2b", 0.5, 0, 0.3804], ["Te", "2b", 0.5, 0, 0.8739], ["Te", "4d", 0, 0.2512, 0.1382]], "relaxed_in": "r²SCAN+rVV10", "starting_structure": "a calculated one from the Alexandria database", "slab": {"atoms": 48, "thickness_A": 19.1, "surface_cell": {"a": 9.29, "b": 9.17, "gamma": 90.0}}}, "values": {"mean_surface_energy_J_per_m2": 0.41, "ionisation_energy_eV": [4.76, 6.17], "electron_affinity_eV": [2.89, 4.3], "ionisation_energy_hse06_eV": [4.96, 6.4], "electron_affinity_hse06_eV": [2.72, 4.16], "mean_tensile_surface_stress_averaged_over_directions_N_per_m": 0.0, "outer_atoms_move_out_from_slab_middle_A": [{"Mg": -0.52}, {"Mg": -2.73}]}, "ground_state": {"method": "r²SCAN+rVV10", "program": "dft", "energy_above_hull_meV_per_atom": 71, "magnetic_order": "none"}, "notes_on_the_results": {"notes": ["Relaxing forms new Mg–Te bonds of 3.02 Å in place of severed ones.", "It moves Mg atoms by up to 2.7 Å, so the values are of a face that has rearranged, and may no longer end as it was cut.", "The values leave out spin–orbit coupling, which takes the crystal's gap from 1.87 to 1.65 eV, and can move both band edges.", "The remaining notes are on the crystal's structure and ground state.", "Another structure of this formula, one from the Materials Project in space group R3m, lies 68 meV per atom below the crystal."]}, "run_times": {"this_property": ["The learned potential PET-OMat, first guess at the structure, which DFT may not use (8 atoms): 8 s on 4 vCPUs (Intel Xeon).", "The learned potential PET-OMat, screening and relaxations of candidate slabs, 3 runs (at most 128 atoms): from 41 s (1 face) to 4.3 min (13 faces) on 16 vCPUs, summing to 5.7 min.", "r²SCAN+rVV10 relaxation in a fixed cell, 6 runs (cell with vacuum): from 31 s (32 atoms, 4 k-points, 6 steps) to 2.0 min (32 atoms, 6 k-points, 16 steps) on 16 vCPUs (AMD EPYC), summing to 6.5 min.", "r²SCAN+rVV10 single point, 7 runs: from 12 s (8 atoms, 60 k-points) to 61 s (24 atoms, 10 k-points, cell with vacuum) on 4 vCPUs (AMD EPYC), summing to 3.2 min.", "r²SCAN+rVV10 single point, 13 runs: from 18 s (24 atoms, 15 k-points, cell with vacuum) to 1.7 min (48 atoms, 36 k-points, cell with vacuum) on 16 vCPUs, summing to 11 min.", "r²SCAN+rVV10 single point with band energies, 2 runs (cell with vacuum): 75 s (48 atoms, 9 k-points, bands at 12 k-points) and 91 s (40 atoms, 10 k-points, bands at 18 k-points) on 16 vCPUs (AMD EPYC).", "r²SCAN+rVV10 single point with band energies (8 atoms, 45 k-points, bands at 1 k-point): 10 s on 4 vCPUs (AMD EPYC).", "HSE06 single point with band energies (8 atoms, 45 k-points, bands at 3 k-points): 26 s on 16 vCPUs (AMD EPYC).", "HSE06 single point, 2 runs (cell with vacuum): 49 s (24 atoms, 3 k-points) and 80 s (32 atoms, 4 k-points) on 16 vCPUs (AMD EPYC).", "Together these used 7.9 vCPU-hours.", "These runs were for 4 cuts of its faces together."]}}